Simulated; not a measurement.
{"formula": "La2PdAu3Ga4", "space_group": "P-4m2", "property": "Bader charges", "method": {"name": "r²SCAN, with Bader's analysis of the density", "program": "our DFT code", "known_error": "In our tests on over 100 crystals, our DFT code's and VASP's mean charges of an element differed by 0.01 e in the median, and by about 0.3 e at most, in perchlorates, where our DFT code's match a calculation with all the electrons."}, "notes": ["Sites are numbered by element in the order of the structure's list, and are given only where an element's atoms differ by 0.05 e or more.", "A Bader charge is not an oxidation state: in a salt it's usually smaller, and in an alloy it also counts how the atoms share the space.", "Our own script averages the atoms' charges, and gives any maximum of the density on a bond between two like atoms of a non-metal or metalloid to those atoms.", "Electrons between the atoms, as in an electride, count as an atom's unless the density has a maximum there.", "The values leave out spin–orbit coupling."], "values": {"mean_charges_e": {"La": 1.65, "Pd": -0.73, "Au": -1.24, "Ga": 0.29}, "charges_of_unlike_sites_e": {"Au1": -1.02, "Au2": -1.35}, "mean_basin_volumes_Å3": {"La": 22.3, "Pd": 21.2, "Au": 25.5, "Ga": 15.7}}, "structure": {"cell": {"a": 4.444, "c": 10.389}, "sites": [["La", "2g", 0, 0.5, 0.2506], ["Pd", "1a", 0, 0, 0], ["Au", "1b", 0.5, 0.5, 0], ["Au", "2g", 0, 0.5, 0.6322], ["Ga", "1c", 0.5, 0.5, 0.5], ["Ga", "1d", 0, 0, 0.5], ["Ga", "2g", 0, 0.5, 0.8768]], "relaxed_in": "r²SCAN", "starting_structure": "a calculated one from the Alexandria database"}, "ground_state": {"method": "r²SCAN", "program": "our DFT code", "energy_above_hull_meV_per_atom": 1, "magnetic_order": "none"}, "run_times": {"this_property": ["Our DFT code, r²SCAN single point with Bader charges (10 atoms, 432 k-points): 45 s on 4 vCPUs (AMD EPYC)."]}}